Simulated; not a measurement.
{"formula": "Ba4Ti11O26", "space_group": "P1", "property": "relaxed structure and formation energy", "method": {"name": "r²SCAN", "program": "dft", "known_error": "On oxides and halides in our tests, it missed measured formation enthalpies by 0.07 eV per atom and volumes by 1% on average. Its competing phases and elements may have used any of our builds. Put on one zero, their energies agreed within 0.13 meV per atom in nine of ten, but about one magnetic run in fifty ended in another state."}, "notes": ["A learned potential took the relaxation's first steps, and DFT finished it. No distortion of lower symmetry was looked for, except any that an order of spins or orbitals brings, so the crystal may be unstable against one.", "The hull is built from a list of measured and predicted phases of these elements, in the same method. Most of those were relaxed by a learned potential and then loosely by DFT, which in a few left the potential's cell as it was.", "In our tests the cohesive energies of 22 transition metals missed by 0.4 eV per atom on average, and a compound carries its elements' errors in proportion.", "A label such as Ba1 counts that element's sites, in the structure's order.", "The formation energy is relative to bcc Ba, ω-Ti (lower in r²SCAN than its usual form) and O₂ molecules.", "The relaxed crystal is itself among the listed phases, one from the Materials Project.", "In a wide-gap oxide of Ti, V, Nb, Ta, Mo or W, the gap in r²SCAN is typically 0 to 15% below the measured edge of absorption, by our tests."], "caution": "Some of these results are doubtful; see the notes after them.", "values": {"formation_energy_eV_per_atom": -3.369, "energy_above_hull_meV_per_atom": 23, "cohesive_energy_eV_per_atom": 6.63, "band_gap_eV": 3.03, "density_g_per_cm3": 4.64, "volume_Å3_per_atom": 13.03, "magnetic_order": "none", "dimensions_of_bonding": 3, "is_polar": true, "nearest_neighbours_Å": {"Ti–O": 1.69, "Ba–O": 2.62}, "neighbours": {"Ba1 and Ba3": "11 O at 2.62 to 3.36 Å [more O from 3.92 Å]", "Ba2": "10 O at 2.63 to 3.19 Å [1 more O at 3.33 Å]", "Ba4": "11 O at 2.67 to 3.16 Å", "Ti1, Ti3, Ti4, Ti6, Ti7, Ti8, Ti9 and Ti10": "6 O at 1.79 to 2.20 Å [TiO₆ octahedron, uneven bonds, angles 78 to 106°]", "Ti2": "6 O (1 at 1.69 and 5 at 1.90 to 2.33 Å) [TiO₆ octahedron, uneven bonds, angles 75 to 107°]", "Ti5": "6 O (5 at 1.70 to 2.08 and 1 at 2.46 Å) [TiO₆ octahedron, uneven bonds, angles 75 to 107°]", "Ti11": "6 O at 1.77 to 2.23 Å [TiO₆ octahedron, uneven bonds, angles 79 to 106°]", "O1": "2 Ti at 1.90 and 1.92 Å (162° apart) and 3 Ba (1 at 2.78, 1 at 3.05 and 1 at 3.11 Å)", "O2, O16 and O22": "3 Ti at 1.89 to 2.10 Å and 1 Ba at 3.13 to 3.25 Å", "O3, O6, O19 and O24": "4 Ti at 2.00 to 2.23 Å", "O4, O7, O13, O17 and O21": "2 Ti at 1.82 to 2.03 Å (101 to 115° apart) and 2 Ba at 2.67 to 2.92 Å", "O5 and O9": "1 Ti at 1.69 to 1.70 Å and 2 Ba at 2.62 to 2.66 Å", "O8, O11, O18 and O25": "2 Ti at 1.79 to 1.98 Å (164 to 168° apart) and 2 Ba at 2.83 to 3.12 Å", "O10": "3 Ti (1 at 1.97, 1 at 2.01 and 1 at 2.03 Å) and 2 Ba at 3.12 and 3.26 Å", "O12": "3 Ti (2 at 1.93 and 1 at 2.08 Å)", "O14": "4 Ti (3 at 1.95 to 2.15 and 1 at 2.46 Å) and 1 Ba at 3.16 Å", "O15": "2 Ti at 1.82 and 2.01 Å (169° apart) and 4 Ba at 2.92 to 3.28 Å", "O20": "3 Ti (1 at 1.94, 1 at 2.04 and 1 at 2.10 Å) and 1 Ba at 3.05 Å", "O23": "2 Ti at 1.81 and 2.05 Å (107° apart) and 2 Ba at 2.70 and 2.74 Å", "O26": "2 Ti at 1.77 and 2.33 Å (103° apart) and 2 Ba at 2.63 and 2.67 Å"}, "shortest_distances_of_other_pairs_Å": {"Ti–Ti": 2.94, "Ba–Ti": 3.46, "Ba–Ba": 3.8}, "lowest_mixture_of_other_formulas": [{"formula": "Ba4Ti13O30", "space_group": "Cmce", "share_of_atoms": 0.892, "formation_energy_eV_per_atom": -3.389, "structure_is_from": "the Materials Project"}, {"formula": "BaTiO3", "space_group": "R3m", "share_of_atoms": 0.108, "formation_energy_eV_per_atom": -3.408, "structure_is_from": "the Materials Project"}], "energy_above_that_mixture_meV_per_atom": 23}, "structure": {"cell": {"a": 7.789, "b": 7.837, "c": 9.935, "alpha": 76.2, "beta": 66.98, "gamma": 75.75}, "sites": [["Ba", "1a", 0, 0, 0], ["Ba", "1a", 0.209, 0.2, 0.4702], ["Ba", "1a", 0.4931, 0.9852, 0.9962], ["Ba", "1a", 0.7141, 0.2058, 0.4574], ["Ti", "1a", 0.1048, 0.3516, 0.1377], ["Ti", "1a", 0.1154, 0.8699, 0.3196], ["Ti", "1a", 0.236, 0.4556, 0.8053], ["Ti", "1a", 0.3656, 0.5852, 0.4659], ["Ti", "1a", 0.4566, 0.7777, 0.6848], ["Ti", "1a", 0.5772, 0.3563, 0.1315], ["Ti", "1a", 0.6135, 0.8746, 0.3278], ["Ti", "1a", 0.7197, 0.4558, 0.8031], ["Ti", "1a", 0.8381, 0.6148, 0.0128], ["Ti", "1a", 0.8631, 0.5858, 0.4669], ["Ti", "1a", 0.9629, 0.7726, 0.6771], ["O", "1a", 0.0705, 0.118, 0.2489], ["O", "1a", 0.0956, 0.5737, 0.9952], ["O", "1a", 0.0962, 0.6366, 0.4788], ["O", "1a", 0.2167, 0.2549, 0.9437], ["O", "1a", 0.2154, 0.8061, 0.1505], ["O", "1a", 0.2335, 0.7109, 0.6659], ["O", "1a", 0.3345, 0.379, 0.6189], ["O", "1a", 0.3398, 0.3243, 0.1497], ["O", "1a", 0.3536, 0.9089, 0.8194], ["O", "1a", 0.3615, 0.8374, 0.3512], ["O", "1a", 0.4626, 0.4457, 0.3235], ["O", "1a", 0.4698, 0.5142, 0.791], ["O", "1a", 0.4959, 0.9585, 0.5196], ["O", "1a", 0.6033, 0.6197, 0.4702], ["O", "1a", 0.6213, 0.1037, 0.2331], ["O", "1a", 0.6118, 0.5734, 0.9952], ["O", "1a", 0.7019, 0.2539, 0.9406], ["O", "1a", 0.7284, 0.7682, 0.1495], ["O", "1a", 0.7326, 0.7105, 0.6682], ["O", "1a", 0.8315, 0.3802, 0.1324], ["O", "1a", 0.8446, 0.3773, 0.6195], ["O", "1a", 0.8567, 0.8306, 0.3556], ["O", "1a", 0.8571, 0.8419, 0.8579], ["O", "1a", 0.9627, 0.5092, 0.8092], ["O", "1a", 0.9794, 0.4521, 0.3226], ["O", "1a", 0.9763, 0.9721, 0.5468]], "relaxed_in": "r²SCAN", "before_relaxation": {"source": "a calculated one from the Materials Project", "space_group": "P1", "cell": {"a": 7.858, "b": 7.92, "c": 10.046, "alpha": 76.16, "beta": 67, "gamma": 75.7}, "sites": [["Ba", "1a", 0, 0, 0], ["Ba", "1a", 0.2082, 0.207, 0.466], ["Ba", "1a", 0.4896, 0.992, 0.9984], ["Ba", "1a", 0.7125, 0.2098, 0.4574], ["Ti", "1a", 0.1001, 0.3578, 0.1348], ["Ti", "1a", 0.1137, 0.8741, 0.3201], ["Ti", "1a", 0.2351, 0.4601, 0.8025], ["Ti", "1a", 0.3645, 0.5902, 0.4648], ["Ti", "1a", 0.4557, 0.7799, 0.6846], ["Ti", "1a", 0.5737, 0.3649, 0.1289], ["Ti", "1a", 0.6095, 0.8811, 0.3285], ["Ti", "1a", 0.7215, 0.4592, 0.8003], ["Ti", "1a", 0.8351, 0.6211, 0.0119], ["Ti", "1a", 0.8612, 0.5917, 0.4649], ["Ti", "1a", 0.9607, 0.7772, 0.6763], ["O", "1a", 0.0751, 0.1224, 0.2458], ["O", "1a", 0.0925, 0.5796, 0.9928], ["O", "1a", 0.0949, 0.6411, 0.4767], ["O", "1a", 0.2136, 0.2598, 0.9416], ["O", "1a", 0.2148, 0.8064, 0.152], ["O", "1a", 0.2313, 0.7144, 0.6659], ["O", "1a", 0.3331, 0.3828, 0.6172], ["O", "1a", 0.3358, 0.3409, 0.1449], ["O", "1a", 0.3539, 0.9066, 0.8228], ["O", "1a", 0.3593, 0.8423, 0.3516], ["O", "1a", 0.4628, 0.4527, 0.3217], ["O", "1a", 0.4695, 0.5161, 0.7889], ["O", "1a", 0.4923, 0.963, 0.5215], ["O", "1a", 0.6016, 0.6251, 0.4694], ["O", "1a", 0.6104, 0.1102, 0.2351], ["O", "1a", 0.6102, 0.5793, 0.9936], ["O", "1a", 0.7022, 0.2589, 0.9399], ["O", "1a", 0.7261, 0.7743, 0.1486], ["O", "1a", 0.7317, 0.7139, 0.6665], ["O", "1a", 0.8302, 0.3854, 0.1308], ["O", "1a", 0.8446, 0.3814, 0.6175], ["O", "1a", 0.854, 0.8381, 0.3543], ["O", "1a", 0.8535, 0.8481, 0.8562], ["O", "1a", 0.961, 0.5138, 0.8068], ["O", "1a", 0.9748, 0.4575, 0.3212], ["O", "1a", 0.9751, 0.9765, 0.5461]]}}, "notes_on_the_results": {"notes": ["Through its 10 to 11 O, each Ba shares faces with 3 Ba and 4 to 6 Ti, edges with 0 to 2 Ti, and corners with 2 Ba and 5 to 8 Ti. Through its 6 O, each Ti shares faces with 0 to 4 Ba, edges with 0 to 1 Ba and 2 to 6 Ti, and corners with 0 to 5 Ba and 1 to 4 Ti (Ti–O–Ti 150 to 169°).", "Learned potentials relaxed some other structures of this formula and put them higher, and DFT didn't calculate them, so one may still be lower.", "No moments survive from a start with parallel spins.", "Whether the band gap is direct is left open, since the calculated cell is nearly 2 copies of a smaller one, whose bands it folds together."]}, "run_times": {"relaxation_and_ground_state": ["The learned potential PET-MAD, first guess at the structure, which DFT may not use (41 atoms): 17 s on 4 vCPUs (AMD EPYC).", "r²SCAN single point, 2 runs (41 atoms): 29 s (18 k-points, spin-polarised) and 49 s (80 k-points) on 16 vCPUs (AMD EPYC).", "r²SCAN relaxation (41 atoms, 18 k-points, 7 steps): 31 s on 16 vCPUs (AMD EPYC).", "r²SCAN single point with band energies, 3 runs (41 atoms, 18 k-points): from 24 s (bands at 15 k-points) to 74 s (bands at 106 k-points) on 16 vCPUs (AMD EPYC), summing to 2.5 min.", "Together these used 70 vCPU-minutes."]}}